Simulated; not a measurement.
{"formula": "FeSiO3", "space_group": "Pbca", "property": "a calculation that gave no result", "of": "relaxed structure and ground state", "method": {"name": "vdW-DF3-opt2", "program": "VASP 6.6.1", "in_general": "The crystal is relaxed with density functional theory in VASP, a plane-wave PAW code, using vdW-DF3-opt2, a nonlocal van der Waals functional, with spin. DFT starts from a learned potential's guess (PET-MAD or PET-OMat) where that lies near the starting structure, and from the starting structure too where the guess goes far. A few collinear magnetic orders are tried wherever a moment survives, and the relaxation keeps the starting symmetry unless such an order lowers it. All this is at 0 K, for perfectly ordered crystals, without zero-point energy, spin–orbit coupling or a Hubbard U. VASP gives the energies, forces and stresses, and our own optimiser moves the atoms and the cell, with the stress corrected for the finite cutoff."}, "notes": ["Its times may leave out other runs that it had begun."], "structure": {"relaxed_in": null, "starting_structure": "a measured one from the Crystallography Open Database", "before_relaxation": {"space_group": "Pbca", "cell": {"a": 5.239, "b": 18.417, "c": 9.073}, "sites": [["Fe", "8c", 0.1259, 0.1242, 0.1539], ["Fe", "8c", 0.1338, 0.1223, 0.5145], ["Si", "8c", 0.0486, 0.7276, 0.661], ["Si", "8c", 0.211, 0.0268, 0.8346], ["O", "8c", 0.039, 0.6847, 0.166], ["O", "8c", 0.06, 0.6881, 0.5039], ["O", "8c", 0.084, 0.5523, 0.7027], ["O", "8c", 0.182, 0.1977, 0.736], ["O", "8c", 0.193, 0.567, 0.9804], ["O", "8c", 0.215, 0.5611, 0.3374]]}}, "notes_on_the_results": {"notes": ["It was stopped before it finished."]}, "run_times": {"this_calculation": ["The learned potential PET-OMat, first guess at the structure, which DFT may not use (80 atoms): 17 s on 4 vCPUs (AMD EPYC).", "VASP, vdW-DF3-opt2 single point (80 atoms, 6 k-points, spin-polarised, light settings): 20 min on 32 vCPUs (Intel Xeon).", "The learned potential PET-OMat, finite-difference Hessian to precondition DFT's relaxation (80 atoms): 29 s on 4 vCPUs (AMD EPYC).", "VASP, vdW-DF3-opt2 relaxation, unfinished (80 atoms, 24 k-points, spin-polarised): 10 h on 32 vCPUs (AMD EPYC).", "Together these used 331 vCPU-hours."]}}